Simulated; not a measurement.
{"formula": "Li4Mn3FeO8", "space_group": "R-3m", "property": "band gap", "method": {"name": "HSE06, without phonons or spin–orbit coupling", "program": "dft", "known_error": "In our tests on 44 magnetic insulators of 3d metals, HSE06 missed the measured gap, mostly an edge of absorption, by 0.7 eV on average, and was usually too wide."}, "notes": ["Whether the gap is direct is left open, since the calculated cell is nearly 4 copies of a smaller one, whose bands it folds together.", "HSE06 can hold up moments and open a false gap in a compound that is really a metal, as many with one d electron or a mixed valence are.", "The remaining notes are on the crystal's structure and ground state.", "r²SCAN+U can choose the wrong magnetic order, or give one to a crystal that really has none."], "values": {"band_gap_eV": 1.99, "gap_type": null, "least_direct_gap_eV": null, "sizes_of_the_largest_moments_within_atomic_spheres_μB": {"Fe": 4.0, "Mn": 3.36, "O": 0.24}}, "structure": {"cell": {"a": 5.903, "c": 14.471}, "sites": [["Li", "3a", 0, 0, 0], ["Li", "9e", 0.5, 0, 0], ["Mn", "9d", 0.5, 0, 0.5], ["Fe", "3b", 0, 0, 0.5], ["O", "6c", 0, 0, 0.2561], ["O", "18h", 0.1609, 0.8391, 0.0953]], "relaxed_in": "r²SCAN+U (U = 1.7 eV on Mn and 2.5 eV on Fe)", "starting_structure": "a calculated one from the Materials Project"}, "ground_state": {"method": "r²SCAN+U", "program": "dft", "energy_above_hull_meV_per_atom": 69, "band_gap_eV": 0.53, "magnetic_order": "ferrimagnetic"}, "run_times": {"this_property": ["HSE06 single point with band energies (16 atoms, 4×4×4 k-mesh, bands at 2 k-points, spin-polarised): 22 s on 16 vCPUs (AMD EPYC)."]}}